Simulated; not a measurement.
{"formula": "Zn2TeSe", "space_group": "R3m", "property": "point defect", "of": {"defect": "N on Te's site"}, "method": {"name": "r²SCAN+rVV10 supercell at one k-point, searched from several starting structures in PBEsol, corrected for its size, and set against HSE06's band edges", "program": "VASP 6.6.1, with our DFT code for the band edges and the permittivity, and pydefect 0.10.1 for the correction", "known_error": "Twenty-four acceptors' levels were 0.26 eV from measured ones on average, and mostly too deep; formation energies were 0.5 eV off for Schottky and Frenkel pairs, nearly all in halides, and a like calculation of neutral oxygen vacancies was 0.8 eV off."}, "notes": ["Charges from +1 to −1 were calculated, in a supercell of 48 atoms whose images lie 11.0 Å apart. There, at one mean-value k-point, away from Γ, VASP relaxed eight defect structures with PBEsol, and then, with r²SCAN+rVV10, the best at each charge that the defect held. A relaxation stops, often at its first step in the second functional, once it is predicted to gain under 4 meV more in the first or 8 meV in the second, and that gain is counted. One that runs out of steps may have up to 50 meV left. The size correction (after Kumagai and Oba) uses a static permittivity of 10.0 to 10.2 by axis.", "N₂ is taken as no richer than at 1000 K and 1 bar, and all else is at 0 K.", "Only the nearest neighbours are listed, so longer bonds may be left out.", "The remaining notes are on the crystal's structure and ground state.", "Without spin–orbit coupling, a narrow gap in r²SCAN+rVV10 of a compound of Sb, Te, Hg or Tl can be too wide as well as too narrow.", "With spin–orbit coupling a gap in r²SCAN+rVV10 is usually too narrow, so it needn't be nearer the real one than the gap without."], "caution": "Some of these results are doubtful; see the notes after them.", "structure": {"cell": {"a": 4.151, "c": 20.311}, "sites": [["Zn", "3a", 0, 0, 0], ["Zn", "3a", 0, 0, 0.4894], ["Te", "3a", 0, 0, 0.6189], ["Se", "3a", 0, 0, 0.1201]], "relaxed_in": "r²SCAN+rVV10", "starting_structure": "a calculated one from the Materials Project"}, "values": {"host_band_gap_eV": 1.55, "stable_charges": [0, -1], "transition_levels": [{"charges": "0/-1", "above_valence_band_eV": 0.06, "below_conduction_band_eV": 1.48, "kind": "shallow acceptor"}], "formation_energy_with_fermi_level_at_valence_band_top_eV": {"0": 2.13, "-1": 2.2}, "formation_energy_with_fermi_level_in_mid_gap_eV": 1.42, "growth_for_these_energies": {"favours_the_defect": "most", "chemical_potentials_from_elements_at_0_K_eV": {"N": -1.03, "Te": -1.07}, "in_equilibrium_with": ["the phases into which the crystal would decompose, in its place", "N₂ gas at 1000 K and 1 bar", "elemental Zn", "solid ZnTe from the Materials Project"]}}, "ground_state": {"method": "r²SCAN+rVV10", "program": "our DFT code", "energy_above_hull_meV_per_atom": 31, "magnetic_order": "none"}, "notes_on_the_results": {"notes": ["Aligned by the mean electrostatic potential, HSE06's valence-band top lies 0.26 eV below r²SCAN+rVV10's, and its conduction-band bottom 0.26 eV above r²SCAN+rVV10's, whose gap is 1.03 eV with the supercell's settings. These values leave out spin–orbit coupling, which narrows the ground state's gap by 0.26 eV. Unless it is said below, a deep level stays put while those edges move, so its depth changes by that edge's shift.", "The level (0/−1) is shallow: no deeper state of its hole was found by a search that began in PBEsol, and a hydrogen-like model with a calculated band mass of 0.47 free-electron masses binds it by roughly 0.062 eV.", "At a charge of −1, it has 4 Zn at 1.97 Å, where Te had 4 Zn at 2.59 to 2.63 Å.", "These energies put the crystal 31 meV per atom above its competing phases of other formulas, so it is taken as level with them, which narrows the chemical potentials' range or fixes them.", "The remaining notes are on the crystal's structure and ground state.", "Another structure of this formula, one from Alexandria in space group I-42d, lies 17 meV per atom below the crystal."]}, "run_times": {"this_property": ["Our DFT code, r²SCAN single point, 2 runs (4 atoms): 4 s (108 k-points) and 7 s (392 k-points) on 4 vCPUs.", "Our DFT code, r²SCAN single point with band energies, 3 runs (4 atoms): from 5 s (108 k-points, bands at 68 k-points) to 9 s (108 k-points, bands at 3 k-points) on 4 vCPUs, summing to 19 s.", "Our DFT code, HSE06 single point (4 atoms, 196 k-points): 26 s on 16 vCPUs (Intel Xeon).", "Our DFT code, r²SCAN DFPT Γ-point phonons, permittivity and Born charges with their ground state (4 atoms, 256 k-points, 864-point k-mesh for the density and further k-points of its own for the field's response): 2.5 min on 4 vCPUs (Intel Xeon Platinum 8488C).", "pydefect, finite-size charge corrections, 7 runs: 3 s each on 4 vCPUs (AMD EPYC), summing to 21 s.", "Its runs, timed or not, include those on the perfect crystal, and any on an element, but not those behind its hull of competing phases."]}}